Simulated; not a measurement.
{"formula": "SrCaGa2Sn2", "space_group": "P6_3/mmc", "property": "relaxed structure and formation energy", "method": {"name": "r²SCAN", "program": "dft", "known_error": "On alloys and other crystals with few anions or none in our tests, it missed measured formation enthalpies by 0.05 eV per atom and volumes by 1.5% on average. Its competing phases and elements may have used any of our builds. Put on one zero, their energies agreed within 0.13 meV per atom in nine of ten, but about one magnetic run in fifty ended in another state."}, "notes": ["A learned potential took the relaxation's first steps, and DFT finished it. No distortion of lower symmetry was looked for, except any that an order of spins or orbitals brings, so the crystal may be unstable against one.", "The values with spin–orbit coupling rest on a further run, with no atom moved. All the others leave it out.", "The hull is built from a list of measured and predicted phases of these elements, in the same method. Most of those were relaxed by a learned potential and then loosely by DFT, which in a few left the potential's cell as it was.", "The states at the Fermi level are averaged over about 0.1 eV.", "The formation energy is relative to fcc Sr (ferromagnetic in r²SCAN, unlike the real metal; the moments lower that metal by about 8 meV per Sr atom), fcc Ca, α-Ga and grey Sn.", "Our list of phases has no other structure of this formula, so none was compared.", "r²SCAN puts grey tin, the reference for Sn, about 0.1 eV per atom too far below white tin, the metal (against the real difference in Mehl et al., arXiv:2010.07168). So a metal's formation energy can be about 0.1 eV too high for each Sn atom, as our fit to measured intermetallics also finds, with a wide scatter. That changes its energy above the hull only where elemental Sn is a competing phase."], "structure": {"cell": {"a": 4.511, "c": 18.323}, "sites": [["Sr", "2a", 0, 0, 0], ["Ca", "2b", 0, 0, 0.25], ["Ga", "4f", "1/3", "2/3", 0.1703], ["Sn", "4f", "1/3", "2/3", 0.6207]], "relaxed_in": "r²SCAN", "before_relaxation": {"source": "a calculated one from the Open Quantum Materials Database", "space_group": "P6_3/mmc", "cell": {"a": 4.557, "c": 18.137}, "sites": [["Sr", "2a", 0, 0, 0], ["Ca", "2b", 0, 0, 0.25], ["Ga", "4f", "1/3", "2/3", 0.1697], ["Sn", "4f", "1/3", "2/3", 0.6198]]}}, "values": {"formation_energy_eV_per_atom": -0.639, "energy_above_hull_meV_per_atom": 0, "cohesive_energy_eV_per_atom": 3.32, "band_gap_eV": 0.0, "states_at_fermi_level_per_eV_per_atom": 0.09, "unenhanced_sommerfeld_coefficient_mJ_per_K2_per_mol_of_atoms": 0.22, "density_g_per_cm3": 5.19, "volume_Å3_per_atom": 26.91, "magnetic_order": "none", "formation_energy_with_spin_orbit_eV_per_atom": -0.639, "band_gap_with_spin_orbit_eV": 0.0, "states_at_fermi_level_with_spin_orbit_per_eV_per_atom": 0.09, "dimensions_of_bonding": 3, "is_polar": false, "nearest_neighbours_Å": {"Ga–Sn": 2.76, "Ca–Ga": 2.99, "Sr–Sn": 3.42}, "neighbours": {"Sr": "6 Sn at 3.42 Å [octahedron, angles 83 to 97°]", "Ca": "6 Ga at 2.99 Å and 6 Sn at 3.52 Å", "Ga": "3 Sn at 2.76 Å, 1 Ga at 2.92 Å and 3 Ca at 2.99 Å", "Sn": "3 Ga at 2.76 Å, 3 Sr at 3.42 Å and 3 Ca at 3.52 Å"}, "lowest_mixture_of_other_formulas": [{"formula": "CaGaSn", "space_group": "P6_3/mmc", "share_of_atoms": 0.5, "formation_energy_eV_per_atom": -0.595, "structure_is_from": "the Materials Project"}, {"formula": "SrGaSn", "space_group": "P6_3/mmc", "share_of_atoms": 0.5, "formation_energy_eV_per_atom": -0.635, "structure_is_from": "the Materials Project"}], "energy_above_that_mixture_meV_per_atom": -23}, "notes_on_the_results": {"notes": ["The relaxed crystal is itself among the listed phases, one from OQMD.", "No moments survive from a start with parallel spins.", "It has no gap, as the valence and conduction bands overlap, by at least 0.63 eV.", "With spin–orbit coupling it has no gap, as the valence and conduction bands overlap by at least 0.62 eV. Without it there is none, as they overlap by at least 0.63 eV. The two overlaps come from different k-points, so a change in them needn't all be the coupling's."]}, "run_times": {"relaxation_and_ground_state": ["The learned potential PET-MAD, first guess at the structure, which DFT may not use (12 atoms): 18 s on 4 vCPUs (AMD EPYC).", "r²SCAN single point, 4 runs (12 atoms): from 11 s (128 k-points, light settings) to 17 s (363 k-points) on 4 vCPUs (AMD EPYC), summing to 57 s.", "r²SCAN relaxation (12 atoms, 128 k-points, 5 steps): 11 s on 16 vCPUs (AMD EPYC).", "r²SCAN single point with band energies, 2 runs (12 atoms, 243 k-points): 14 s (bands at 90 k-points) and 25 s (bands at 245 k-points) on 16 vCPUs (AMD EPYC).", "r²SCAN single point with band energies, 2 runs (12 atoms, 243 k-points): 20 s (bands at 22 k-points) and 25 s (bands at 32 k-points) on 4 vCPUs (AMD EPYC).", "r²SCAN single point with density of states (12 atoms, 98 k-points, 784-point k-mesh for the density of states): 15 s on 16 vCPUs (AMD EPYC).", "r²SCAN+SOC single point with density of states (12 atoms, 98 k-points, 784-point k-mesh for the density of states): 35 s on 16 vCPUs (AMD EPYC).", "r²SCAN+SOC single point with band energies (12 atoms, 98 k-points, bands at 10 k-points): 17 s on 16 vCPUs (AMD EPYC).", "Together these used 39 vCPU-minutes."]}}